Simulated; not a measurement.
{"series": "Sb adatoms at an A step (with a square microfacet) of metals' close-packed faces", "what_changes": "the substrate's metal", "about": "These values are gathered from the members' own records, and the series may have further members that aren't given here. A pair of members is compared in the methods that have both. The methods disagree on it if two put it in opposite orders, each by more than any stated margin, and it's otherwise too close to tell if one is within that margin. Signs are counted likewise. A percentage is null where the mean size is within the margin. Agreement between methods doesn't show that they're right.", "quantities": [{"quantity": "barrier for hopping along the step's foot, in eV", "methods_and_checks": ["Plane-wave PAW in the DFT code. Sites and paths were searched on a learned potential that was corrected to each member's first method, and were converged in every semilocal one, while any hybrid's values are single points. The steps lie only four to six rows apart, and wider terraces weren't tried. That, the slab's thinness and its k-mesh can each move a small value by a large part of itself. A barrier for hopping is the highest saddle on the lowest route that was found from the adatom's lowest site to a copy of it, less that site's energy. Against 5 measured barriers along steps, r²SCAN+rVV10's median error is 35% (0.27 eV), and against 10 measured Ehrlich–Schwoebel barriers it is 0.15 eV (120% of their mean size), with 0.68 eV the worst. PBEsol's are 39% and 136%, and RPBE's 30% and 98%. Always guessing the median measured value would err by 18% and 0.05 eV (44%), so both miss our marks. It was noticed afterwards that one measured descent probably counts from a trap at the step's brink. Counted so, r²SCAN+rVV10's median error falls to 0.10 eV (85%), which still misses. Real steps have kinks, at which descent can be easier."], "members": [{"member": "Mg(0001)", "r²SCAN+rVV10": 0.638, "PBEsol": 0.548, "RPBE": 0.525}, {"member": "Al(111)", "r²SCAN+rVV10": 0.405, "PBEsol": 0.356, "RPBE": 0.361}, {"member": "Ti(0001)", "PBEsol": 0.255, "r²SCAN+rVV10": 0.281, "RPBE": 0.231}, {"member": "Co(0001)", "note": "Its own record lists a doubt.", "RPBE": 0.338, "r²SCAN+rVV10": 0.338}, {"member": "fcc Co(111)", "RPBE": 0.319, "r²SCAN+rVV10": 0.31}, {"member": "Ni(111)", "RPBE": 0.361, "r²SCAN+rVV10": 0.377}, {"member": "Cu(111)", "r²SCAN+rVV10": 0.343, "PBEsol": 0.342, "RPBE": 0.322}, {"member": "Zn(0001)", "r²SCAN+rVV10": 0.561, "PBEsol": 0.508, "RPBE": 0.493}, {"member": "Zr(0001)", "note": "Its own record lists a doubt.", "PBEsol": 0.29, "r²SCAN+rVV10": 0.243, "RPBE": 0.274}, {"member": "Ru(0001)", "note": "Its own record lists a doubt.", "PBEsol": 0.605, "r²SCAN+rVV10": 0.615, "RPBE": 0.549}, {"member": "Rh(111)", "note": "Its own record lists a doubt.", "PBEsol": 0.564, "r²SCAN+rVV10": 0.555, "RPBE": 0.511}, {"member": "Pd(111)", "note": "Its own record lists a doubt.", "PBEsol": 0.542, "r²SCAN+rVV10": 0.509, "RPBE": 0.487}, {"member": "Ag(111)", "r²SCAN+rVV10": 0.398, "PBEsol": 0.432, "RPBE": 0.369}, {"member": "Hf(0001)", "note": "Its own record lists a doubt.", "PBEsol": 0.318, "RPBE": 0.309}, {"member": "Re(0001)", "r²SCAN+rVV10": 0.902, "PBEsol": 0.851, "RPBE": 0.822}, {"member": "Os(0001)", "r²SCAN+rVV10": 0.735, "PBEsol": 0.715, "RPBE": 0.659}, {"member": "Ir(111)", "r²SCAN+rVV10": 0.745, "PBEsol": 0.728, "RPBE": 0.679}, {"member": "Pt(111)", "note": "Its own record lists a doubt.", "PBEsol": 0.672, "r²SCAN+rVV10": 0.664, "RPBE": 0.614}, {"member": "Au(111)", "r²SCAN+rVV10": 0.6, "PBEsol": 0.635, "RPBE": 0.544}]}, {"quantity": "Ehrlich–Schwoebel barrier, by a hop, in eV", "methods_and_checks": ["Plane-wave PAW in the DFT code. Sites and paths were searched on a learned potential that was corrected to each member's first method, and were converged in every semilocal one, while any hybrid's values are single points. The steps lie only four to six rows apart, and wider terraces weren't tried. That, the slab's thinness and its k-mesh can each move a small value by a large part of itself. An Ehrlich–Schwoebel barrier is the descent's saddle less that of the terrace's hop. Against 5 measured barriers along steps, r²SCAN+rVV10's median error is 35% (0.27 eV), and against 10 measured Ehrlich–Schwoebel barriers it is 0.15 eV (120% of their mean size), with 0.68 eV the worst. PBEsol's are 39% and 136%, and RPBE's 30% and 98%. Always guessing the median measured value would err by 18% and 0.05 eV (44%), so both miss our marks. It was noticed afterwards that one measured descent probably counts from a trap at the step's brink. Counted so, r²SCAN+rVV10's median error falls to 0.10 eV (85%), which still misses. Real steps have kinks, at which descent can be easier."], "members": [{"member": "Mg(0001)", "r²SCAN+rVV10": 0.475, "PBEsol": 0.49, "RPBE": 0.387}, {"member": "Al(111)", "r²SCAN+rVV10": 0.266, "PBEsol": 0.319, "RPBE": 0.215}, {"member": "Ti(0001)", "PBEsol": 1.034, "r²SCAN+rVV10": 0.922, "RPBE": 0.838}, {"member": "Co(0001)", "note": "Its own record lists a doubt.", "RPBE": 0.485, "r²SCAN+rVV10": 0.65}, {"member": "fcc Co(111)", "RPBE": 0.481, "r²SCAN+rVV10": 0.733}, {"member": "Ni(111)", "RPBE": 0.499, "r²SCAN+rVV10": 0.562}, {"member": "Cu(111)", "r²SCAN+rVV10": 0.515, "PBEsol": 0.513, "RPBE": 0.424}, {"member": "Zn(0001)", "r²SCAN+rVV10": -0.043, "PBEsol": -0.062, "RPBE": -0.049}, {"member": "Zr(0001)", "note": "Its own record lists a doubt.", "PBEsol": 0.965, "r²SCAN+rVV10": 0.94, "RPBE": 0.862}, {"member": "Ru(0001)", "note": "Its own record lists a doubt.", "PBEsol": 0.378, "r²SCAN+rVV10": 0.378, "RPBE": 0.267}, {"member": "Rh(111)", "note": "Its own record lists a doubt.", "PBEsol": 0.456, "r²SCAN+rVV10": 0.482, "RPBE": 0.381}, {"member": "Pd(111)", "note": "Its own record lists a doubt.", "PBEsol": 0.849, "r²SCAN+rVV10": 0.913, "RPBE": 0.789}, {"member": "Ag(111)", "r²SCAN+rVV10": 0.494, "PBEsol": 0.496, "RPBE": 0.421}, {"member": "Hf(0001)", "note": "Its own record lists a doubt.", "PBEsol": 0.863, "r²SCAN+rVV10": 0.796, "RPBE": 0.696}, {"member": "Re(0001)", "r²SCAN+rVV10": 0.293, "PBEsol": 0.34, "RPBE": 0.22}, {"member": "Os(0001)", "r²SCAN+rVV10": -0.114, "PBEsol": -0.066, "RPBE": -0.161}, {"member": "Ir(111)", "r²SCAN+rVV10": -0.13, "PBEsol": -0.136, "RPBE": -0.183}, {"member": "Pt(111)", "note": "Its own record lists a doubt.", "PBEsol": 0.19, "r²SCAN+rVV10": 0.218, "RPBE": 0.157}, {"member": "Au(111)", "r²SCAN+rVV10": 0.097, "PBEsol": 0.127, "RPBE": 0.107}], "agreement": {"margin": 0.02, "RPBE against r²SCAN+rVV10": {"on_each_member's_sign": {"agree": 19, "disagree": 0}, "on_each_pair's_order": {"agree": 160, "disagree": 0, "too_close_to_tell": 11}, "mean_difference": -0.0848, "mean_absolute_difference_as_percent_of_the_mean_size": 18.1, "mean_absolute_difference_in_changes_between_members_as_percent_of_their_mean_size": 14.8}, "PBEsol against r²SCAN+rVV10": {"on_each_member's_sign": {"agree": 16, "disagree": 0}, "on_each_pair's_order": {"agree": 111, "disagree": 0, "too_close_to_tell": 9}, "mean_difference": 0.0159, "mean_absolute_difference_as_percent_of_the_mean_size": 7.7, "mean_absolute_difference_in_changes_between_members_as_percent_of_their_mean_size": 11.9}}}, {"quantity": "Ehrlich–Schwoebel barrier, by exchange, in eV", "methods_and_checks": ["Plane-wave PAW in the DFT code. Sites and paths were searched on a learned potential that was corrected to each member's first method, and were converged in every semilocal one, while any hybrid's values are single points. The steps lie only four to six rows apart, and wider terraces weren't tried. That, the slab's thinness and its k-mesh can each move a small value by a large part of itself. An Ehrlich–Schwoebel barrier is the descent's saddle less that of the terrace's hop. Against 5 measured barriers along steps, r²SCAN+rVV10's median error is 35% (0.27 eV), and against 10 measured Ehrlich–Schwoebel barriers it is 0.15 eV (120% of their mean size), with 0.68 eV the worst. PBEsol's are 39% and 136%, and RPBE's 30% and 98%. Always guessing the median measured value would err by 18% and 0.05 eV (44%), so both miss our marks. It was noticed afterwards that one measured descent probably counts from a trap at the step's brink. Counted so, r²SCAN+rVV10's median error falls to 0.10 eV (85%), which still misses. Real steps have kinks, at which descent can be easier."], "members": [{"member": "Mg(0001)", "r²SCAN+rVV10": -0.208, "PBEsol": -0.204, "RPBE": -0.119}, {"member": "Al(111)", "r²SCAN+rVV10": 0.256, "PBEsol": 0.211, "RPBE": 0.274}, {"member": "Ti(0001)", "PBEsol": -0.02, "r²SCAN+rVV10": -0.114, "RPBE": 0.09}, {"member": "Co(0001)", "note": "Its own record lists a doubt.", "RPBE": 0.316, "r²SCAN+rVV10": 0.142}, {"member": "fcc Co(111)", "RPBE": 0.284, "r²SCAN+rVV10": 0.289}, {"member": "Ni(111)", "RPBE": 0.284, "r²SCAN+rVV10": 0.362}, {"member": "Cu(111)", "r²SCAN+rVV10": -0.013, "PBEsol": -0.007, "RPBE": -0.059}, {"member": "Zn(0001)", "r²SCAN+rVV10": -0.043, "PBEsol": -0.062, "RPBE": -0.049}, {"member": "Zr(0001)", "note": "Its own record lists a doubt.", "PBEsol": -0.165, "r²SCAN+rVV10": -0.064, "RPBE": 0.096}, {"member": "Ru(0001)", "note": "Its own record lists a doubt.", "PBEsol": 0.822, "r²SCAN+rVV10": 0.764, "RPBE": 0.715}, {"member": "Rh(111)", "note": "Its own record lists a doubt.", "PBEsol": 0.553, "r²SCAN+rVV10": 0.528, "RPBE": 0.462}, {"member": "Pd(111)", "note": "Its own record lists a doubt.", "PBEsol": 0.158, "r²SCAN+rVV10": 0.146, "RPBE": 0.097}, {"member": "Ag(111)", "r²SCAN+rVV10": -0.112, "PBEsol": -0.098, "RPBE": -0.131}, {"member": "Hf(0001)", "note": "Its own record lists a doubt.", "RPBE": 0.397}, {"member": "Re(0001)", "r²SCAN+rVV10": 0.616, "PBEsol": 0.694, "RPBE": 0.651}, {"member": "Pt(111)", "note": "Its own record lists a doubt.", "PBEsol": 0.173, "r²SCAN+rVV10": 0.145, "RPBE": 0.079}, {"member": "Au(111)", "r²SCAN+rVV10": -0.26, "PBEsol": -0.295, "RPBE": -0.233}]}, {"quantity": "energy at the step's foot, from the terrace, in eV", "methods_and_checks": ["Plane-wave PAW in the DFT code. Sites and paths were searched on a learned potential that was corrected to each member's first method, and were converged in every semilocal one, while any hybrid's values are single points. The steps lie only four to six rows apart, and wider terraces weren't tried. That, the slab's thinness and its k-mesh can each move a small value by a large part of itself. It is negative where the step's foot binds the adatom more strongly than the terrace does. It wasn't checked against measurements."], "members": [{"member": "Mg(0001)", "r²SCAN+rVV10": -0.886, "PBEsol": -0.806, "RPBE": -0.695}, {"member": "Al(111)", "r²SCAN+rVV10": -0.32, "PBEsol": -0.329, "RPBE": -0.198}, {"member": "Ti(0001)", "PBEsol": -0.616, "r²SCAN+rVV10": -0.747, "RPBE": -0.576}, {"member": "Co(0001)", "note": "Its own record lists a doubt.", "RPBE": -0.675, "r²SCAN+rVV10": -0.746}, {"member": "fcc Co(111)", "RPBE": -0.687, "r²SCAN+rVV10": -0.587}, {"member": "Ni(111)", "RPBE": -0.778, "r²SCAN+rVV10": -0.933}, {"member": "Cu(111)", "r²SCAN+rVV10": -0.961, "PBEsol": -0.963, "RPBE": -0.779}, {"member": "Zn(0001)", "r²SCAN+rVV10": -1.143, "PBEsol": -1.063}, {"member": "Zr(0001)", "note": "Its own record lists a doubt.", "PBEsol": -0.663, "r²SCAN+rVV10": -0.676, "RPBE": -0.57}, {"member": "Ru(0001)", "note": "Its own record lists a doubt.", "PBEsol": -1.104, "r²SCAN+rVV10": -1.075, "RPBE": -0.912}, {"member": "Rh(111)", "note": "Its own record lists a doubt.", "PBEsol": -1.05, "r²SCAN+rVV10": -1.002, "RPBE": -0.827}, {"member": "Pd(111)", "note": "Its own record lists a doubt.", "PBEsol": -1.003, "r²SCAN+rVV10": -0.985, "RPBE": -0.821}, {"member": "Ag(111)", "r²SCAN+rVV10": -0.874, "PBEsol": -0.887, "RPBE": -0.677}, {"member": "Hf(0001)", "note": "Its own record lists a doubt.", "PBEsol": -0.718, "r²SCAN+rVV10": -0.706, "RPBE": -0.554}, {"member": "Re(0001)", "r²SCAN+rVV10": -1.178, "PBEsol": -1.159, "RPBE": -0.993}, {"member": "Os(0001)", "r²SCAN+rVV10": -1.264, "PBEsol": -1.253, "RPBE": -1.064}, {"member": "Ir(111)", "r²SCAN+rVV10": -1.064, "PBEsol": -1.098, "RPBE": -0.875}, {"member": "Pt(111)", "note": "Its own record lists a doubt.", "PBEsol": -0.806, "r²SCAN+rVV10": -0.769, "RPBE": -0.615}, {"member": "Au(111)", "r²SCAN+rVV10": -0.812, "PBEsol": -0.845, "RPBE": -0.628}], "agreement": {"margin": 0.02, "RPBE against r²SCAN+rVV10": {"on_each_member's_sign": {"agree": 18, "disagree": 0}, "on_each_pair's_order": {"agree": 133, "disagree": 7, "too_close_to_tell": 13}, "mean_difference": 0.148, "mean_absolute_difference_as_percent_of_the_mean_size": 18.4, "mean_absolute_difference_in_changes_between_members_as_percent_of_their_mean_size": 24.2}, "PBEsol against r²SCAN+rVV10": {"on_each_member's_sign": {"agree": 16, "disagree": 0}, "on_each_pair's_order": {"agree": 110, "disagree": 5, "too_close_to_tell": 5}, "mean_difference": 0.00619, "mean_absolute_difference_as_percent_of_the_mean_size": 3.9, "mean_absolute_difference_in_changes_between_members_as_percent_of_their_mean_size": 20.1}}}, {"quantity": "adsorption energy at the step's foot, in eV", "methods_and_checks": ["Plane-wave PAW in the DFT code. Sites and paths were searched on a learned potential that was corrected to each member's first method, and were converged in every semilocal one, while any hybrid's values are single points. The steps lie only four to six rows apart, and wider terraces weren't tried. That, the slab's thinness and its k-mesh can each move a small value by a large part of itself. An adsorption energy is from the clean slab and the free atom, and is negative where the atom binds. Against 26 measured adsorption energies of metal atoms, nearly all on metals, r²SCAN+rVV10's median error is 26% (0.53 eV; always guessing the measured median gives 15%), and it binds too strongly in 21. That misses our mark of 10%."], "members": [{"member": "Mg(0001)", "r²SCAN+rVV10": -4.069, "PBEsol": -4.218, "RPBE": -3.432}, {"member": "Al(111)", "r²SCAN+rVV10": -3.577, "PBEsol": -3.862, "RPBE": -3.007}, {"member": "Ti(0001)", "PBEsol": -5.463, "r²SCAN+rVV10": -5.326, "RPBE": -4.538}, {"member": "Co(0001)", "note": "Its own record lists a doubt.", "RPBE": -3.969, "r²SCAN+rVV10": -4.67}, {"member": "fcc Co(111)", "RPBE": -3.99, "r²SCAN+rVV10": -4.624}, {"member": "Ni(111)", "RPBE": -4.228, "r²SCAN+rVV10": -4.961}, {"member": "Cu(111)", "r²SCAN+rVV10": -4.309, "PBEsol": -4.51, "RPBE": -3.389}, {"member": "Zn(0001)", "r²SCAN+rVV10": -3.434, "PBEsol": -3.636, "RPBE": -2.714}, {"member": "Zr(0001)", "note": "Its own record lists a doubt.", "PBEsol": -5.462, "r²SCAN+rVV10": -5.332, "RPBE": -4.552}, {"member": "Ru(0001)", "note": "Its own record lists a doubt.", "PBEsol": -5.948, "r²SCAN+rVV10": -5.732, "RPBE": -4.783}, {"member": "Rh(111)", "note": "Its own record lists a doubt.", "PBEsol": -6.04, "r²SCAN+rVV10": -5.806, "RPBE": -4.808}, {"member": "Pd(111)", "note": "Its own record lists a doubt.", "PBEsol": -5.923, "r²SCAN+rVV10": -5.544, "RPBE": -4.629}, {"member": "Ag(111)", "r²SCAN+rVV10": -3.636, "PBEsol": -3.915, "RPBE": -2.772}, {"member": "Hf(0001)", "note": "Its own record lists a doubt.", "PBEsol": -5.306, "r²SCAN+rVV10": -5.249, "RPBE": -4.421}, {"member": "Re(0001)", "r²SCAN+rVV10": -5.566, "PBEsol": -5.754, "RPBE": -4.659}, {"member": "Os(0001)", "r²SCAN+rVV10": -5.862, "PBEsol": -6.029, "RPBE": -4.885}, {"member": "Ir(111)", "r²SCAN+rVV10": -5.9, "PBEsol": -6.07, "RPBE": -4.879}, {"member": "Pt(111)", "note": "Its own record lists a doubt.", "PBEsol": -5.853, "r²SCAN+rVV10": -5.627, "RPBE": -4.667}, {"member": "Au(111)", "r²SCAN+rVV10": -3.916, "PBEsol": -4.236, "RPBE": -3.073}], "agreement": {"margin": 0.02, "all methods": {"on_each_member's_sign": {"agree": 19, "disagree": 0}, "on_each_pair's_order": {"agree": 161, "disagree": 5, "too_close_to_tell": 5}}, "RPBE against r²SCAN+rVV10": {"on_each_member's_sign": {"agree": 19, "disagree": 0}, "on_each_pair's_order": {"agree": 165, "disagree": 3, "too_close_to_tell": 3}, "mean_difference": 0.829, "mean_absolute_difference_as_percent_of_the_mean_size": 16.9, "mean_absolute_difference_in_changes_between_members_as_percent_of_their_mean_size": 16.1}, "PBEsol against r²SCAN+rVV10": {"on_each_member's_sign": {"agree": 16, "disagree": 0}, "on_each_pair's_order": {"agree": 115, "disagree": 2, "too_close_to_tell": 3}, "mean_difference": -0.209, "mean_absolute_difference_as_percent_of_the_mean_size": 4.2, "mean_absolute_difference_in_changes_between_members_as_percent_of_their_mean_size": 8.7}}}]}